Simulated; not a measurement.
{"formula": "EuPtSb", "space_group": "Pnma", "property": "Bader charges", "method": {"name": "r²SCAN, with Bader's analysis of the density", "program": "our DFT code", "known_error": "In our tests on over 100 crystals, our DFT code's and VASP's mean charges of an element differed by 0.01 e in the median, and by about 0.3 e at most, in perchlorates, where our DFT code's match a calculation with all the electrons."}, "notes": ["A Bader charge is not an oxidation state: in a salt it's usually smaller, and in an alloy it also counts how the atoms share the space.", "Our own script averages the atoms' charges, and gives any maximum of the density on a bond between two like atoms of a non-metal or metalloid to those atoms.", "Electrons between the atoms, as in an electride, count as an atom's unless the density has a maximum there.", "The values leave out spin–orbit coupling.", "The remaining notes are on the crystal's structure and ground state.", "r²SCAN puts Eu's filled 4f levels too high, which narrows the gap of a compound of divalent Eu or closes it, and its volume can be 5% too small. It also binds trivalent Eu too weakly, by about 0.6 eV for each Eu atom beyond its usual error, in our test against measurement.", "r²SCAN can choose the wrong magnetic order in a metal."], "caution": "The crystal's structure or ground state is in some doubt; see the notes after the results.", "values": {"mean_charges_e": {"Eu": 1.38, "Pt": -1.23, "Sb": -0.15}, "mean_basin_volumes_Å3": {"Eu": 19.3, "Pt": 26.1, "Sb": 24.8}}, "structure": {"cell": {"a": 7.583, "b": 4.659, "c": 7.94}, "sites": [["Eu", "4c", 0.0089, 0.25, 0.1977], ["Pt", "4c", 0.3041, 0.25, 0.9156], ["Sb", "4c", 0.1861, 0.25, 0.5907]], "relaxed_in": "r²SCAN", "starting_structure": "a calculated one from the Materials Project"}, "ground_state": {"method": "r²SCAN", "program": "our DFT code", "energy_above_hull_meV_per_atom": 0, "magnetic_order": "antiferromagnetic"}, "notes_on_the_results": {"notes": ["The remaining notes are on the crystal's structure and ground state.", "Only estimates put some other structures of this formula higher, so one may still be lower. They rest on stored DFT results in our DFT code's r²SCAN.", "Spin–orbit coupling takes the ground state's density of states at the Fermi level from 0.76 to 1.12 per eV per atom. So large a change may come from a sharp peak, and is then unreliable."]}, "run_times": {"this_property": ["Our DFT code, r²SCAN single point with Bader charges (24 atoms, 192 k-points, spin-polarised): 4.6 min on 16 vCPUs (AMD EPYC)."]}}